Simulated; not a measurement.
{"formula": "CsKI2", "space_group": "R-3m", "property": "refractive index and optical absorption", "method": {"name": "r²SCAN with spin–orbit coupling, by independent particles, with the shift that would give HSE06's gap without the coupling, and without excitons, local fields or phonons", "program": "dft", "known_error": "In our tests it missed 15 measured gaps of compounds of Tl, Pb or Bi by 0.4 eV on average, mostly too low, and eight refractive indices were 4% too high."}, "notes": ["Each transition is smeared by 0.1 eV, which limits how well an onset is placed.", "The onsets rest on HSE06's gap, which is too narrow in such halides, and leave out excitons, which lower a real edge and so take back part of that error. In our tests on five, that gap lay from 1.5 eV under the measured edge of absorption to 0.3 above it.", "The remaining notes are on the crystal's structure and ground state.", "The gap of a halide in r²SCAN+rVV10 is typically 25 to 35% too narrow, by our tests.", "With spin–orbit coupling a gap in r²SCAN+rVV10 is usually too narrow, so it needn't be nearer the real one than the gap without."], "structure": {"cell": {"a": 5.151, "c": 25.747}, "sites": [["Cs", "3a", 0, 0, 0], ["K", "3b", 0, 0, 0.5], ["I", "6c", 0, 0, 0.2412]], "relaxed_in": "r²SCAN+rVV10", "starting_structure": "a calculated one from the Alexandria database"}, "values": {"refractive_index_at_long_wavelengths": 1.72, "electronic_permittivity": 2.95, "refractive_index_at_589_nm": 1.76, "refractive_index_at_589_nm_by_polarisation": {"across c": 1.75, "along c": 1.76}, "birefringence_at_long_wavelengths": 0.006, "birefringence_at_589_nm": 0.007, "abbe_number": 26, "onset_of_direct_absorption_at_1_per_μm_eV": 4.66, "onset_above_band_gap_eV": 0.03, "onset_of_direct_absorption_at_10_per_μm_eV": 5.32, "direct_absorption_at_589_nm_per_μm": 0, "efficiency_of_an_ideal_solar_cell_0.5_μm_thick_by_direct_absorption_percent": 0.0}, "ground_state": {"method": "r²SCAN+rVV10", "program": "dft", "energy_above_hull_meV_per_atom": 28, "magnetic_order": "none"}, "notes_on_the_results": {"notes": ["Every transition is moved up by 0.40 eV, which without the coupling would make the least direct gap 4.94 eV, as in HSE06. The coupling narrows r²SCAN's least direct gap by 0.31 eV, to 4.23 eV, which the shift makes 4.63 eV. It narrows r²SCAN's band gap by 0.31 eV, and the same change turns the 4.94 eV in HSE06 into 4.63 eV.", "The polarisations' onsets lie close together: their spread, from where one reaches 1 per μm to where all do, is 0.02 eV.", "Up to 12 eV, the mean ε₂, smoothed by 0.1 eV, has peaks of 3.9 at 7.1 eV and 4.6 at 8.3 eV.", "Without the coupling, by the same functional and shift, absorption would reach 1 per μm at 4.95 eV, which is 0.01 eV above its band gap of 4.94 eV; the index at 589 nm would be 1.75; the Abbe number would be 26.9; a film's efficiency would be 0.0%."]}, "run_times": {"this_property": ["r²SCAN single point, 2 runs (4 atoms): 4 s (49 k-points) and 8 s (196 k-points) on 4 vCPUs (Intel Xeon).", "r²SCAN single point with band energies, 2 runs (4 atoms, 49 k-points): 4 s (bands at 3 k-points) and 7 s (bands at 35 k-points) on 4 vCPUs (Intel Xeon).", "HSE06 single point (4 atoms, 32 k-points): 9 s on 16 vCPUs (Intel Xeon).", "r²SCAN+SOC single point with band energies (4 atoms, 49 k-points, with a search for the band edges over many further k-points): 9 s on 16 vCPUs (Intel Xeon).", "r²SCAN+SOC single point with independent-particle optics (4 atoms, 64 k-points, 8,000-point k-mesh for the optics, 118 bands): 5.4 min on 16 vCPUs (Intel Xeon).", "r²SCAN single point with independent-particle optics (4 atoms, 64 k-points, 8,000-point k-mesh for the optics, 59 bands): 51 s on 16 vCPUs (Intel Xeon).", "r²SCAN single point with independent-particle optics (4 atoms, 108 k-points, 59 bands, k·p interpolation between the k-points): 28 s on 4 vCPUs (Intel Xeon).", "Together these used 1.8 vCPU-hours."]}}